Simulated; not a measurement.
{"formula": "Sr6Pd2Au", "space_group": "P-31m", "property": "surface energy and work function", "of": {"face": "(1 0 -1 1)", "termination": "Sr, with Sr at 0.69 Å and Pd at 1.14 Å beneath it as cut"}, "method": {"name": "r²SCAN on a slab", "program": "dft", "known_error": "In our r²SCAN tests, work functions were 0.2 eV too low on average and up to 0.7 (37 faces of 16 crystals), and five elements' mean surface energies within 21% of measurement; compounds' are untested."}, "notes": ["The surface stress is rough: in our test on one face of a metal, it went from 0.8 to 1.9 N/m with the mesh and the thickness.", "The cut breaks 2.7 Sr–Au (3.16 Å) and 2.7 Sr–Pd (3.04 Å) bonds per nm², for the two new faces together.", "The slab is bare and stoichiometric. A learned potential (PET-OMat) chose its cut and starting positions, from which r²SCAN relaxed it. A reconstruction may have been missed, and no other thickness was tried.", "The values leave out spin–orbit coupling."], "structure": {"cell": {"a": 7.541, "c": 7.219}, "sites": [["Sr", "6k", 0.3369, 0, 0.2401], ["Pd", "2c", "1/3", "2/3", 0], ["Au", "1b", 0, 0, 0.5]], "relaxed_in": "r²SCAN", "starting_structure": "a calculated one from the Alexandria database", "slab": {"atoms": 27, "thickness_A": 14.5, "surface_cell": {"a": 7.54, "b": 10.44, "gamma": 68.8}}}, "values": {"surface_energy_J_per_m2": 0.52, "work_function_eV": 2.54, "tensile_surface_stress_averaged_over_directions_N_per_m": 0.2, "outer_atoms_move_out_from_slab_middle_A": {"Sr": -0.16}}, "ground_state": {"method": "r²SCAN", "program": "dft", "energy_above_hull_meV_per_atom": 24, "magnetic_order": "none"}, "run_times": {"this_property": ["The learned potential PET-OMat, first guess at the structure, which DFT may not use (9 atoms): 7 s on 4 vCPUs (Intel Xeon).", "The learned potential PET-OMat, screening and relaxations of candidate slabs, 3 runs (at most 112 atoms): from 29 s (1 face) to 4.2 min (12 faces) on 16 vCPUs, summing to 5.4 min.", "r²SCAN relaxation in a fixed cell, 5 runs (cell with vacuum): from 35 s (18 atoms, 25 k-points, 4 steps) to 2.8 min (36 atoms, 15 k-points, 4 steps) on 16 vCPUs (Intel Xeon), summing to 8.1 min.", "r²SCAN single point, 10 runs: from 17 s (9 atoms, 576 k-points) to 2.4 min (36 atoms, 40 k-points, cell with vacuum) on 16 vCPUs (Intel Xeon), summing to 14 min.", "Together these used 7.4 vCPU-hours.", "These runs were for 5 cuts of its faces together."]}}